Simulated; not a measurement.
{"formula": "NiIr2", "space_group": "Cm", "property": "magnetic ground state among collinear orders", "method": {"name": "r²SCAN", "program": "dft", "known_error": "On metals of V to Ni other than oxides and halides in our tests, it told rightly whether a magnet has a net moment or is an antiferromagnet in 82 of 96, made strong magnets' net moments 14% too large on average, and gave moments to 13 of 22 that have no magnetic order. Its competing phases and elements may have used any of our builds. Put on one zero, their energies agreed within 0.13 meV per atom in nine of ten, but about one magnetic run in fifty ended in another state."}, "notes": ["The moments are spins alone, and a site's is that within a sphere whose radius is about 0.4 of its atom's shortest bond.", "A label such as Ni1 counts that element's sites, in the structure's order.", "The values with spin–orbit coupling rest on a further run, with no atom moved and the spins started along c. All the others leave it out.", "Moments that are too large can reverse the polarisation's sign, as they do in iron.", "In our tests r²SCAN made most magnetic metals' net moments too large, a few by over half. A weak moment can be several times too large, and even a large one may not be real."], "caution": "Some of these results are doubtful; see the notes after them.", "structure": {"cell": {"a": 9.676, "b": 2.698, "c": 6.297, "beta": 103.99}, "sites": [["Ni", "2a", 0, 0, 0], ["Ni", "2a", 0.3361, 0, 0.6748], ["Ir", "2a", 0.058, 0, 0.6207], ["Ir", "2a", 0.3907, 0, 0.2799], ["Ir", "2a", 0.6679, 0, 0.3378], ["Ir", "2a", 0.7225, 0, 0.9465]], "relaxed_in": "r²SCAN", "starting_structure": "a calculated one from the Alexandria database"}, "values": {"magnetic_order": "ferromagnetic", "kind_of_order_is_decided_in_this_method": true, "net_moment_μB_per_formula_unit": 1.53, "magnetisation_T": 0.45, "site_moments_μB": {"Ni1": 0.95, "Ni2": 0.87, "Ir1": 0.32, "Ir2": 0.26, "Ir3": 0.33, "Ir4": 0.45}, "spin_polarisation_at_fermi_level_percent": -22, "with_spin_orbit": {"sizes_of_spin_moments_μB": {"Ni": 0.85, "Ir": {"from": 0.23, "to": 0.39}}, "net_spin_moment_μB_per_formula_unit": 1.38}, "without_it_on_the_same_k_points": {"sizes_of_spin_moments_μB": {"Ni": 0.89, "Ir": {"from": 0.25, "to": 0.43}}, "net_spin_moment_μB_per_formula_unit": 1.5}, "list_of_orders": [{"order": "parallel spins", "energy_meV_per_magnetic_atom": 0}, {"order": "spins opposed in all of the Ni1–Ni2 pairs at 2.64 Å and all at 4.24 Å (0.3 μB on only half of the Ir)", "energy_meV_per_magnetic_atom": 28}, {"order": "spins opposed in none of the Ni1–Ni2 pairs at 2.64 Å, none at 4.24 Å and all of the Ir4–Ni2 pairs at 4.65 Å (0.4 μB on only half of the Ir)", "energy_meV_per_magnetic_atom": 39}]}, "ground_state": {"method": "r²SCAN", "program": "dft", "energy_above_hull_meV_per_atom": 71}, "notes_on_the_results": {"notes": ["By their coarse meshes of k-points, the list's energies can be several meV off.", "The polarisation is averaged over about 0.1 eV, and is negative since it favours the minority spin.", "Another structure of this formula, one from Alexandria in space group Immm, lies 64 meV per atom below the crystal.", "This is the lowest state found from 25 collinear starts. The list's distances and energies, per Ni, are from rougher runs with fewer k-points, on the structure relaxed from parallel spins. With the two compared states relaxed and with the full k-points, the best other state lies 27 meV per Ni higher. The list leaves out further states, from +50 up."]}}